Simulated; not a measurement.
{"formula": "Co4Ir3", "space_group": "P-1", "property": "Bader charges", "method": {"name": "r²SCAN, with Bader's analysis of the density", "program": "our DFT code", "known_error": "In our tests on over 100 crystals, our DFT code's and VASP's mean charges of an element differed by 0.01 e in the median, and by about 0.3 e at most, in perchlorates, where our DFT code's match a calculation with all the electrons."}, "notes": ["Sites are numbered by element in the order of the structure's list, and are given only where an element's atoms differ by 0.05 e or more.", "A Bader charge is not an oxidation state: in a salt it's usually smaller, and in an alloy it also counts how the atoms share the space.", "Our own script averages the atoms' charges, and gives any maximum of the density on a bond between two like atoms of a non-metal or metalloid to those atoms.", "Electrons between the atoms, as in an electride, count as an atom's unless the density has a maximum there.", "The values leave out spin–orbit coupling.", "The remaining notes are on the crystal's structure and ground state.", "r²SCAN puts the magnetic metals Cr, Fe and Co too low in energy beside many of their compounds, so one that has been made can seem unstable, most of all where that element is among its competing phases.", "The magnetic orders were compared without spin–orbit coupling, which is strong on Ir, and can change which is lowest.", "r²SCAN can give a metal moments that are too large, or that the real one lacks, and can choose the wrong order."], "structure": {"cell": {"a": 5.213, "b": 5.919, "c": 6.416, "alpha": 111.63, "beta": 91.58, "gamma": 103.18}, "sites": [["Co", "1a", 0, 0, 0], ["Co", "1d", 0.5, 0, 0], ["Co", "2i", 0.0724, 0.2824, 0.4253], ["Co", "2i", 0.2138, 0.8597, 0.2828], ["Co", "2i", 0.3542, 0.4228, 0.143], ["Ir", "2i", 0.1406, 0.5817, 0.8598], ["Ir", "2i", 0.2793, 0.1438, 0.722], ["Ir", "2i", 0.429, 0.7168, 0.5702]], "relaxed_in": "r²SCAN", "starting_structure": "a calculated one from the Alexandria database"}, "values": {"mean_charges_e": {"Co": 0.43, "Ir": -0.57}, "charges_of_unlike_sites_e": {"Co1": 0.29, "Co2": 0.41, "Co3": 0.45, "Co4": 0.45, "Co5": 0.45, "Ir1": -0.59, "Ir2": -0.59, "Ir3": -0.52}, "mean_basin_volumes_Å3": {"Co": 10.0, "Ir": 16.3}}, "ground_state": {"method": "r²SCAN", "program": "our DFT code", "energy_above_hull_meV_per_atom": 78, "magnetic_order": "ferromagnetic"}, "run_times": {"this_property": ["Our DFT code, r²SCAN single point with Bader charges (14 atoms, 576 k-points, spin-polarised): 4.0 min on 16 vCPUs (AMD EPYC)."]}}